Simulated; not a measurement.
{"formula": "InSe3", "space_group": "P1", "property": "Seebeck coefficient against doping and temperature", "of": {"carriers": "electrons"}, "method": {"name": "Boltzmann equation at a constant relaxation time, on HSE06's bands with spin–orbit coupling, as our own script fitted them to its levels and r²SCAN's", "program": "The DFT code and BoltzTraP2 26.3.1", "known_error": "In our tests on 16 doped crystals with gaps under 1 eV in r²SCAN, it missed 66 measured coefficients by 20 μV/K in the median, and nine in ten by under 70. Our checks add no k-points between the lines that a note describes, so a value can occasionally be off by several times what they show, above all where many bands cross near an edge, as in a supercell."}, "notes": ["Each mass is that of one parabolic band with as many electrons and the same conductivity or Seebeck coefficient.", "The values without an axis are for grains of all orientations side by side. In so low a symmetry the axes are the conductivity's principal ones, which are found anew at each doping and temperature.", "While one sign of carrier conducts, the coefficient depends on how the relaxation time changes with energy, and not on its length. The second set of values has scattering in proportion to the density of states, which in doped crystals missed measurements by more, nearly always falling short, and sometimes had the wrong sign.", "The highest power factor is sought among the dopings of 10¹⁷ to 10²¹ per cm³ that give the coefficient the carriers' own sign, and leave the Fermi level within 0.5 eV of the gap.", "Doping only moves the Fermi level in the static crystal's bands, which is crude at 10²¹ per cm³. Phonon drag and polarons are left out, and whether the crystal can be so doped or so heated isn't calculated."], "caution": "The crystal's structure or ground state is in some doubt; see the notes after the results.", "values": {"net_doping_per_cm3": [1e+18, 1e+19, 1e+20, 1e+21], "seebeck_coefficient_microvolt_per_K": {"300 K": [-371, -198, -81, -17], "600 K": [-501, -309, -147, -38], "900 K": [-571, -376, -195, -60]}, "seebeck_coefficient_with_scattering_by_density_of_states_microvolt_per_K": {"300 K": [null, null, -32, 0], "600 K": [-400, -211, -69, -3], "900 K": [-471, -277, -108, -10]}, "seebeck_coefficient_by_axis_microvolt_per_K": {"best conducting": {"300 K": [null, -201, -85, -6], "600 K": [-507, -315, -150, -24], "900 K": [-573, -377, -194, -45]}, "second": {"300 K": [-368, -194, -74, -27], "600 K": [-493, -301, -140, -52], "900 K": [-566, -371, -193, -72]}, "third": {"300 K": [-366, -191, -74, -33], "600 K": [-493, -302, -144, -62], "900 K": [-573, -378, -203, -86]}}, "conductivity_over_relaxation_time_1e18_per_ohm_m_s": {"300 K": [null, 0.89, 7.8, 43], "600 K": [0.081, 0.8, 7.2, 41], "900 K": [0.07, 0.69, 6.4, 39]}, "conductivity_over_relaxation_time_by_axis_1e18_per_ohm_m_s": {"best conducting": {"300 K": [null, 1.5, 14, 73], "600 K": [0.14, 1.4, 13, 69], "900 K": [0.12, 1.2, 12, 64]}, "second": {"300 K": [0.073, 0.69, 5.8, 31], "600 K": [0.061, 0.6, 5.1, 30], "900 K": [0.051, 0.5, 4.5, 29]}, "third": {"300 K": [0.049, 0.47, 3.7, 24], "600 K": [0.041, 0.4, 3.4, 24], "900 K": [0.034, 0.34, 3.1, 23]}}, "undoped_seebeck_coefficient_microvolt_per_K": {"900 K": -550}, "undoped_seebeck_coefficient_with_scattering_by_density_of_states_microvolt_per_K": {"900 K": -757}, "undoped_seebeck_coefficient_by_axis_microvolt_per_K": {"best conducting": {"900 K": -773}, "second": {"900 K": -111}, "third": {"900 K": -653}}, "undoped_conductivity_over_relaxation_time_1e18_per_ohm_m_s": {"900 K": 0.0018}, "undoped_conductivity_over_relaxation_time_by_axis_1e18_per_ohm_m_s": {"best conducting": {"900 K": 0.0028}, "second": {"900 K": 0.0016}, "third": {"900 K": 0.00094}}, "undoped_carriers_of_each_sign_per_cm3": {"900 K": 2.1e+16}, "fermi_level_above_the_conduction_band_bottom_eV": {"300 K": [-0.04, 0.03, 0.16, 0.45], "600 K": [-0.15, -0.03, 0.13, 0.44], "900 K": [-0.3, -0.12, 0.09, 0.42]}, "conductivity_mass_in_electron_masses": {"300 K": [null, 0.32, 0.36, 0.66], "600 K": [0.35, 0.35, 0.39, 0.69], "900 K": [0.4, 0.41, 0.44, 0.73]}, "seebeck_mass_in_electron_masses": {"300 K": [0.39, 0.44, 0.6, 0.55], "600 K": [0.53, 0.55, 0.64, 0.64], "900 K": [0.61, 0.62, 0.66, 0.68]}, "highest_power_factor_over_relaxation_time_1e10_W_per_m_K2_s": {"300 K": null, "600 K": 16, "900 K": 26}, "doping_at_that_power_factor_per_cm3": {"300 K": null, "600 K": 2e+20, "900 K": 2e+20}, "seebeck_coefficient_at_that_power_factor_microvolt_per_K": {"300 K": null, "600 K": -121, "900 K": -149}, "with_a_coefficient_of_at_least_100_microvolt_per_K": {"highest_power_factor_over_relaxation_time_1e10_W_per_m_K2_s": {"300 K": null}, "doping_at_that_power_factor_per_cm3": {"300 K": null}, "seebeck_coefficient_at_that_power_factor_microvolt_per_K": {"300 K": null}}, "gap_of_these_bands_eV": 1.38}, "structure": {"cell": {"a": 4.08, "b": 6.962, "c": 8.953, "alpha": 69.69, "beta": 78.94, "gamma": 77.81}, "sites": [["In", "1a", 0, 0, 0], ["In", "1a", 0.4384, 0.7102, 0.3878], ["Se", "1a", 0.03, 0.6368, 0.2178], ["Se", "1a", 0.0359, 0.0206, 0.7051], ["Se", "1a", 0.2864, 0.4695, 0.6763], ["Se", "1a", 0.3289, 0.1021, 0.3473], ["Se", "1a", 0.3964, 0.2156, 0.0603], ["Se", "1a", 0.8138, 0.7211, 0.724]], "relaxed_in": "r²SCAN+rVV10", "starting_structure": "a calculated one from the Alexandria database"}, "ground_state": {"method": "r²SCAN+rVV10", "program": "dft", "energy_above_hull_meV_per_atom": 63, "magnetic_order": "none"}, "notes_on_the_results": {"notes": ["The bands are r²SCAN's, corrected by a fit to HSE06's own levels at 44 k-points. Near the edges the fit misses a point that is left out of it by about 7 meV, on average.", "The bands have a gap of 1.38 eV.", "Within 0.3 eV of their bottom, the conduction bands have minima at a point near k = (0, 0.02, 0.31) (2 valleys, in one spin–orbit branch) and at a point near k = (0, 0.02, 0.31) (2 valleys, in one spin–orbit branch, 0.07 eV higher). Here k is in the reciprocal axes of the conventional cell. Valleys with a barrier of under 15 meV between them count as one. Where the coupling parts the spins, a valley that is named for a point may lie beside it. Where two bands cross, the interpolation can make the crossing look like a valley.", "The sums count the calculated bands' states within 1.2 eV of the band edges, with BoltzTraP2's limit on the Fermi function's argument (fd._FD_XMAX) set to 60. For the second set, our script finds the mean squared velocity at each energy in bins of 0.005 meV, on up to eight randomly shifted k-meshes.", "BoltzTraP2 interpolated the bands from 2,843 k-points that symmetry leaves distinct, and misses further points near the edges by about 1 meV. The crystal's lattice planes lie up to 8.3 Å apart, so each k-point near a band edge was put on a line of 16 across the zone, at right angles to those planes. As a check, the sums were repeated with lines of half as many, and with a Fourier series that is smoother from one line to the next, each time with other random shifts. That changes the given tables of Seebeck coefficients and conductivities by 5% or less, with a coefficient's size taken as at least 86 μV/K and at most 500. Any that it changes by over 5%, or doesn't give, is null, as is an axis's coefficient wherever its conductivity is. So is any mass or power factor that rests on one, or itself changes by over 10%, or whose best doping isn't settled.", "The undoped values hang on the gap, and the coefficient above all on the assumption that electrons and holes have the same relaxation time. At 900 K they hold only for a perfect crystal, since a real one's defects can outnumber so few carriers. At 300 and 600 K so few carriers cross the gap that they aren't given.", "The remaining notes are on the crystal's structure and ground state.", "At its size, the gap in r²SCAN+rVV10 is typically 20 to 40% too narrow, by our tests, and can be under half the real one."]}, "run_times": {"this_property": ["r²SCAN single point, 2 runs (8 atoms): 11 s (48 k-points) and 47 s (160 k-points) on 4 vCPUs (Intel Xeon).", "r²SCAN single point with band energies, 3 runs (8 atoms, 48 k-points): from 12 s (bands at 47 k-points) to 39 s (bands at 153 k-points) on 4 vCPUs, summing to 78 s.", "r²SCAN+SOC single point with band energies, 9 runs (8 atoms, 48 k-points): from 17 s (bands at 14 k-points) to 40 s (bands at 91 k-points) on 16 vCPUs (AMD EPYC), summing to 4.9 min.", "Gaussian-process model of a hybrid's correction to the bands, 3 runs: 4 to 6 s each on 4 vCPUs (Intel Xeon), summing to 14 s.", "HSE06+SOC single point with band energies, 2 runs (8 atoms, 24 k-points, light settings): 2.7 min (bands at 12 k-points) and 3.1 min (bands at 18 k-points) on 16 vCPUs (AMD EPYC).", "r²SCAN+SOC single point with band energies, 19 runs (8 atoms, 48 k-points): from 52 s to 79 s (both of those: bands at 120 k-points) on 16 vCPUs (Intel Xeon), summing to 20 min.", "BoltzTraP2, band interpolation and Boltzmann transport, 3 runs (8 atoms, 14 bands): from 29 s (1,423 irreducible k-points) to 65 s (2,843 irreducible k-points) on 4 vCPUs, summing to 2.5 min.", "BoltzTraP2, band interpolation and search for valleys (8 atoms, 14 bands, 568 irreducible k-points): 6 s on 4 vCPUs (AMD EPYC).", "Together these used 8.6 vCPU-hours."]}}